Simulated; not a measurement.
{"formula": "Rh4Zn3In", "space_group": "R-3m", "property": "Bader charges", "method": {"name": "r²SCAN, with Bader's analysis of the density", "program": "our DFT code", "known_error": "In our tests on over 100 crystals, our DFT code's and VASP's mean charges of an element differed by 0.01 e in the median, and by about 0.3 e at most, in perchlorates, where our DFT code's match a calculation with all the electrons."}, "notes": ["Sites are numbered by element in the order of the structure's list, and are given only where an element's atoms differ by 0.05 e or more.", "A Bader charge is not an oxidation state: in a salt it's usually smaller, and in an alloy it also counts how the atoms share the space.", "Our own script averages the atoms' charges, and gives any maximum of the density on a bond between two like atoms of a non-metal or metalloid to those atoms.", "Electrons between the atoms, as in an electride, count as an atom's unless the density has a maximum there."], "structure": {"cell": {"a": 4.302, "c": 21.136}, "sites": [["Rh", "6c", 0, 0, 0.1218], ["Rh", "6c", 0, 0, 0.3725], ["Zn", "3a", 0, 0, 0], ["Zn", "6c", 0, 0, 0.2515], ["In", "3b", 0, 0, 0.5]], "relaxed_in": "r²SCAN", "starting_structure": "a calculated one from the Alexandria database"}, "values": {"mean_charges_e": {"Rh": -0.53, "Zn": 0.46, "In": 0.73}, "charges_of_unlike_sites_e": {"Rh1": -0.57, "Rh2": -0.49}, "mean_basin_volumes_Å3": {"Rh": 16.7, "Zn": 10.8, "In": 13.7}}, "ground_state": {"method": "r²SCAN", "program": "our DFT code", "energy_above_hull_meV_per_atom": 6, "magnetic_order": "none"}, "run_times": {"this_property": ["Our DFT code, r²SCAN single point with Bader charges (8 atoms, 864 k-points): 27 s on 4 vCPUs (AMD EPYC)."]}}